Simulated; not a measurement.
{"formula": "Nd6RuBr10", "space_group": "P-1", "property": "altermagnetism and spin splitting", "method": {"name": "r²SCAN+rVV10", "program": "our DFT code", "known_error": "Its classing of a given order agreed with a second analysis for all 137 antiferromagnets in our tests, so it is as sure as the calculated order and structure."}, "notes": ["The remaining notes are on the crystal's structure and ground state.", "Nd is calculated as trivalent, with its 4f electrons held in the core, so their moment and levels are left out. Its PAW file is pslibrary's, regenerated with an added f projector that was set by agreement with VASP.", "Nd is really divalent in salts such as its diiodide, but is held trivalent here. So this crystal may really lie above a mixture that holds Nd²⁺.", "r²SCAN+rVV10 can choose the wrong magnetic order, or give one to a crystal that really has none."], "caution": "The crystal's structure or ground state is in some doubt; see the notes after the results.", "structure": {"cell": {"a": 7.546, "b": 9.343, "c": 9.283, "alpha": 109.76, "beta": 97.55, "gamma": 107.25}, "sites": [["Nd", "2i", 0.0204, 0.6952, 0.901], ["Nd", "2i", 0.1231, 0.0423, 0.7507], ["Nd", "2i", 0.3856, 0.1531, 0.1961], ["Ru", "1a", 0, 0, 0], ["Br", "2i", 0.0954, 0.37, 0.8244], ["Br", "2i", 0.1814, 0.7237, 0.6297], ["Br", "2i", 0.271, 0.081, 0.4624], ["Br", "2i", 0.3798, 0.4783, 0.2834], ["Br", "2i", 0.4478, 0.8211, 0.0837]], "relaxed_in": "r²SCAN+rVV10", "starting_structure": "a guess, made by putting other elements into another crystal's structure, and relaxing or resizing it with learned potentials"}, "values": {"is_altermagnet_without_4f_moments": false, "largest_spin_moment_within_a_sphere_without_4f_moments_μB": 0.18}, "ground_state": {"method": "r²SCAN+rVV10", "program": "our DFT code", "energy_above_hull_meV_per_atom": 0, "magnetic_order_without_4f_moments": "antiferromagnetic"}, "notes_on_the_results": {"notes": ["In the calculated order, spins are opposed in all of the Nd2–Ru pairs at 2.71 Å and in all of the Nd1–Ru pairs at 2.74 Å. An element's sites are numbered as they come in the structure. The real crystal's pattern can be another.", "It isn't an altermagnet, since a translation takes one spin's atoms to the other's, which makes the two spins' bands the same at every k-point. None of the orders that were searched is one.", "The class leaves out the moments of the 4f electrons that are held in the core, and so holds only while those have no order of their own. It has no other spins that could order above them, so the real order is theirs, and may be of another class.", "The remaining notes are on the crystal's structure and ground state.", "In r²SCAN+rVV10, a gap as narrow as this crystal's is often half the real one, or less."]}}